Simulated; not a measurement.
{"formula": "SrFeF6", "space_group": "P-1", "property": "magnetic ground state among collinear orders", "method": {"name": "r²SCAN+U (U = 2.5 eV on Fe)", "program": "dft", "known_error": "On oxides and halides with a U in our tests, it told rightly whether a magnet has a net moment or is an antiferromagnet in 158 of 184, missed measured ordered moments by 0.3 μB on average, and gave an order to 10 of 11 that really have none. Its competing phases and elements may have used any of our builds. Put on one zero, their energies agreed within 0.13 meV per atom in nine of ten, but about one magnetic run in fifty ended in another state."}, "notes": ["The moments are spins alone, and a site's is that within a sphere whose radius is about 0.4 of its atom's shortest bond.", "A label such as F3 counts that element's sites, in the structure's order.", "In our tests on five chlorides and bromides, the gap in r²SCAN with a U was up to 1.5 eV too narrow. We have tested no fluoride, whose gap may be several eV too narrow."], "caution": "Some of these results are doubtful; see the notes after them.", "structure": {"cell": {"a": 4.496, "b": 4.64, "c": 5.033, "alpha": 98.95, "beta": 100.94, "gamma": 96.53}, "sites": [["Sr", "1a", 0, 0, 0], ["Fe", "1h", 0.5, 0.5, 0.5], ["F", "2i", 0.1837, 0.5812, 0.2473], ["F", "2i", 0.2516, 0.1957, 0.5422], ["F", "2i", 0.4163, 0.7575, 0.8063]], "relaxed_in": "r²SCAN+U (U = 2.5 eV on Fe)", "starting_structure": "a guess, made by putting other elements into a structure that a learned potential had relaxed, and scaling its cell"}, "values": {"magnetic_order": "ferromagnetic", "kind_of_order_is_decided_in_this_method": false, "net_moment_μB_per_formula_unit": 4.0, "magnetisation_T": 0.46, "site_moments_μB": {"Fe": 3.28, "F3": 0.11, "F1": 0.05}, "list_of_orders": [{"order": "spins opposed in all of the Fe–Fe pairs at 4.50 Å, all at 4.64 Å and all at 5.03 Å", "energy_meV_per_magnetic_atom": -0.3}, {"order": "parallel spins", "energy_meV_per_magnetic_atom": 0}, {"order": "spins opposed in all of the Fe–Fe pairs at 4.50 Å, none at 4.64 Å and all at 5.03 Å", "energy_meV_per_magnetic_atom": 0.1}, {"order": "spins opposed in none of the Fe–Fe pairs at 4.50 Å, all at 4.64 Å and none at 5.03 Å", "energy_meV_per_magnetic_atom": 0.5}]}, "ground_state": {"method": "r²SCAN+U", "program": "dft", "energy_above_hull_meV_per_atom": 0}, "notes_on_the_results": {"notes": ["By their coarse meshes of k-points, the list's energies can be several meV off.", "The crystal's relaxation began in space group R-3 with 8 atoms in the primitive cell, and didn't keep that symmetry.", "The magnetic order is undecided, since the lowest states are too close to rank with confidence. One of them has opposed spins and no net moment, and the values are for another.", "No state is clearly lower than this one, of those found from 13 collinear starts. The list's distances and energies, per Fe, are from rougher runs with fewer k-points, on the structure relaxed from parallel spins. With the full k-points, and relaxed only where that promised a gain, the best other state lies 0.3 meV per Fe lower. That is so slight that parallel spins are shown by convention. In the rougher runs, an opposed order at +0.5 meV per Fe has a gap in r²SCAN+U that is 0.30 eV wider than parallel spins'. The list leaves out further states, from +1.1 up.", "The electrons with a U may settle in several states, and this is the lowest that a search found in this cell."]}}